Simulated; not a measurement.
{"formula": "Ca2PbCuF8", "space_group": "P-1", "property": "orbital make-up of the electronic states", "method": {"name": "r²SCAN+U (U = 3 eV on Cu), with Löwdin's projections of the states", "program": "our DFT code", "known_error": "In our tests on eleven compounds of Cr to Ni, VASP's U, which acts on other orbitals than our DFT code's, gave the d states 1 to 9 points more of the valence edge, in one made the lowest empty state another band's, and moved the d states' centre up by up to 0.4 eV and the anion's p down by up to 0.6 in the five where those were compared, while another choice of orbitals often changes a share by 10 to 60% of itself."}, "notes": ["Our DFT code projects the states on free atoms' orbitals, made orthogonal by Löwdin's method, and our own script averages over energy, so counts and shares are approximate.", "A shell's centre is the mean energy of the middle 80% of its filled states, over all its element's atoms, and its marks are the means around their 10% and 90% points. Its count includes its share of the bonds, so a formally empty shell has one too.", "What a shell has below the lowest energy that is counted, as in the 2s bands of N, O and F, is left out, so its count can be short.", "Energies are from the valence-band top, and states are counted down to −12 eV, or −17 for Pb 6s. A shell may have gaps between its marks, so its centre is a mean and needn't be a level. Weight in a distant band can pull a mark far out, and the centre too.", "The U lowers the filled states of the shell that it acts on and raises the empty ones, so these figures depend on its size.", "The shares of the highest filled and the lowest empty state are means over any states that are degenerate with them. Those within 0.3 eV can differ, since a flatter band nearby can outweigh that state.", "The rest of the states lies in shells that aren't named, such as most elements' outer s, or in no orbital, as between the atoms. Most metals' empty p shells aren't projected on, so their neighbours' counts and shares take in part of that weight.", "The empty d shell of Ca is projected on for the shares, and not for the counts.", "The d shell of Ca is wide enough to take in part of the neighbours' states, so its weight in the filled states can be too high.", "These states are calculated without spin–orbit coupling, which would split Pb 6p.", "The remaining notes are on the crystal's structure and ground state.", "In our tests on five chlorides and bromides, the gap in r²SCAN with a U was up to 1.5 eV too narrow. We have tested no fluoride, whose gap may be several eV too narrow.", "r²SCAN+U can choose the wrong magnetic order, or give one to a crystal that really has none.", "Where Cu is beyond divalent, the gap and the moments can be false: r²SCAN with a U gave both to LaCuO₃, whose films are paramagnetic metals (Wang et al., arXiv:2504.07369, 2025)."], "caution": "The crystal's structure or ground state is in some doubt; see the notes after the results.", "values": {"filled_shells": {"Pb 6s": {"electrons_per_atom": 1.9, "centre_eV": -4.33, "lower_mark_eV": -6.8, "upper_mark_eV": -0.2}, "Pb 6p": {"electrons_per_atom": 0.7, "centre_eV": -3.77, "lower_mark_eV": -4.7, "upper_mark_eV": -2.7}, "Cu 3d": {"electrons_per_atom": 9.1, "centre_eV": -3.47, "lower_mark_eV": -5.6, "upper_mark_eV": -1.8}, "F 2p": {"electrons_per_atom": 5.7, "centre_eV": -3.03, "lower_mark_eV": -4.7, "upper_mark_eV": -1.8}}, "shares_within_0.3_eV_of_the_valence_band_top_percent": {"F 2p": 60, "Pb 6s": 37, "Ca 3d": 1, "Cu 3d": 1, "the rest": 1}, "shares_within_0.3_eV_of_the_conduction_band_bottom_percent": {"Cu 3d": 76, "F 2p": 20, "Ca 3d": 1, "the rest": 3}, "shares_of_the_highest_filled_state_percent": {"F 2p": 60, "Pb 6s": 37, "Cu 3d": 1, "the rest": 1}, "shares_of_the_lowest_empty_state_percent": {"Cu 3d": 77, "F 2p": 18, "Ca 3d": 1, "Pb 6p": 1, "the rest": 4}, "other_spins_edge_below_the_valence_band_top_eV": 0.0, "other_spins_edge_above_the_conduction_band_bottom_eV": 2.66, "top_and_bottom_have_opposite_spins": true}, "structure": {"cell": {"a": 3.975, "b": 5.529, "c": 7.777, "alpha": 84.73, "beta": 88.83, "gamma": 84.53}, "sites": [["Ca", "2i", 0.4904, 0.4807, 0.2613], ["Pb", "1a", 0, 0, 0], ["Cu", "1b", 0, 0, 0.5], ["F", "2i", 0.0356, 0.3233, 0.7557], ["F", "2i", 0.0609, 0.1867, 0.288], ["F", "2i", 0.3987, 0.7653, 0.4799], ["F", "2i", 0.5113, 0.7299, 0.9834]], "relaxed_in": "r²SCAN+U (U = 3 eV on Cu)", "starting_structure": "a calculated one from the Alexandria database"}, "ground_state": {"method": "r²SCAN+U", "program": "our DFT code", "energy_above_hull_meV_per_atom": 64, "magnetic_order": "ferromagnetic", "kind_of_order_is_decided_in_this_method": false}, "notes_on_the_results": {"notes": ["The remaining notes are on the crystal's structure and ground state.", "The magnetic order is undecided, since the lowest states are too close to rank with confidence.", "The electrons with a U may settle in several states, and this is the lowest that a search found in this cell."]}, "run_times": {"this_property": ["Our DFT code, r²SCAN+U single point with density of states, 2 runs (12 atoms, 140 k-points, 980-point k-mesh for the density of states, spin-polarised): 78 s to 2.1 min each on 16 vCPUs (Intel Xeon).", "Of these, the runs added for the analysis of the shells (methods run: r²SCAN+U) used 34 vCPU-minutes.", "Of these, the runs added for the analysis of the band edges (methods run: r²SCAN+U) used 21 vCPU-minutes.", "A calculation may also rest on runs that weren't added for it."]}}